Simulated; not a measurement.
{"film": "amorphous InGaZnO₄ (cooled at 270 K/ps)", "defect": "two H in an oxygen vacancy", "method": "Plane-wave PAW DFT in VASP 6.6.1, with the potentials In_d, Ga_d_GW, Zn, O and H, at 450 eV, in a periodic amorphous cell of about 72 metal atoms, made self-consistent at the one k-point (¼, ¼, ¼). Each run begins with a rough one in PBEsol, which in a charged cell gives a BRMIX warning, as it starts from neutral atoms. Every run is a single point at a structure that r²SCAN relaxed in our DFT code, in a cell that a learned potential had quenched. A defect's structure is a minimum from a search about one site. It needn't be the lowest there, nor its charge the stable one. The cell has one defect for about 100 O, and a uniform background cancels any charge. Its O are matched to the perfect film's by the least movement, which also names any vacant site, and a distance from the defect is from the nearest of that site and its H. r²SCAN and LAK are meta-GGAs, and HSE06 is a screened hybrid. A shift is a core electron's binding energy, as XPS sees it, less its element's mean in the perfect cell. An initial-state shift has no hole, and is that of the depth of r²SCAN's 1s level, for the metals too. A shift with the hole comes from the cost in total energy of taking an electron from one atom's O 1s, In 3d, Ga 2p or Zn 2p shell and out of the cell, while the valence electrons relax, without spin, and the atoms and the other core electrons are held. That cost less the 1s level's depth is set against its mean over eight O, or two atoms of that metal, drawn at random from the perfect cell, and the difference is added to the initial-state shift. A defect's cell is aligned with the perfect one on the levels of the half of the atoms that lie furthest from the defect. The atoms described are any hydroxyl's O, the nearest metal to any H on metal and, where electrons are trapped, the nearby metal or pair of metals whose spheres gain most s electrons in r²SCAN. Beside an H, those must also match the metals that hold the electrons in our DFT code. If that leaves no O or no metal, the most changed one is added, which is that within 4 Å whose 1s level the defect moves most, up or down. In, Ga and Zn count as bonded to O within 2.65, 2.35 and 2.5 Å, and to H within 2.45, 2.2 and 2.25, and H to O within 1.3.", "film's_making": "The film is modelled by 8 cubic, periodic and stoichiometric cells of 168 atoms, with no surface and no hydrogen of their own. A learned potential cooled each from a melt, at 270 K/ps from 1,900 to 700 K, at no pressure. r²SCAN relaxed the cells to zero pressure, though a cube keeps a shear stress of about 1 GPa, and aged them: it put a vacancy (neutral, and +2) or a proton at each O, or a hydride beside each metal atom, relaxed, undid that and relaxed again, and kept any form that was over 0.04 eV lower with no O–O or metal–metal bond. A wider search can still find lower ones. A sputtered or ALD film isn't made so, and its structure may differ.", "known_errors": "An initial-state shift can have the wrong sign beside a defect: in our first 450 or so defects, r²SCAN's hole added 0.4 to 1.0 eV at a hydroxyl, and took 0.3 to 1.0 eV from a metal with trapped electrons, 0.2 ± 0.1 from a hydride's metal and 0.1 ± 0.2 from an O beside a vacancy. Beside a charged defect that was alone, with no free carriers, the shifts would be roughly 0.2 eV higher for each positive charge and lower for each negative one, which can be 100% of them, and that isn't added. The few drawn atoms leave the zero of the shifts with a hole unsure by about 0.04 eV, or 8% of a shift of 0.5 eV. In five defects' cells, a cutoff of 600 eV or four k-points moved r²SCAN's shifts by at most 0.01 eV, or 2% of their mean size. Between gases, such shifts were within about 5% of those of PySCF with all electrons, though each metal had only two or three gases. No larger cell was tried, and no second code has repeated a film.", "lab_check": "Against hydroxyls' measured O 1s shifts in eight crystalline hydroxides and oxyhydroxides, r²SCAN's were 14% (0.16 eV) off on average, mostly too small, which passes our bar of 25%. LAK's and HSE06's were 12% off. In amorphous InGaZnO₄, ZnGa₂O₄ and ZnAl₂O₄, seven separations of O 1s from a metal's line, less the same in that metal's own oxide, were 92% (0.23 eV) off in r²SCAN, which misses that bar, though the sources themselves scatter by 0.1 to 0.3 eV. The shifts of metal–metal bonds in GaSe and InSe had the right sign and were 33% too small, but are too few for a test. No shift at a vacancy or a hydride was checked.", "series": "XPS shifts: pairs of H in oxygen vacancies in amorphous InGaZnO₄ (cooled at 270 K/ps)", "cell": {"name": "cell 8, site 125", "atoms_with_no_defect": "In24 Ga24 Zn24 O96", "side_Å": 12.96, "film's_density_g/cm³": 5.75}, "charge": "0", "hydrogen_is": "two H on metals", "metals_about_the_vacant_site_in_the_perfect_film": "Zn3", "atoms_within_4_Å_of_the_defect_or_described_below,_by_their_numbers_in_this_cell,_xyz_in_Å": "the vacant site: 0.89 -0.25 -0.78; H 167: 0.00 0.00 0.00; H 168: 2.34 0.90 -0.56; Zn 68: 0.75 1.34 -0.57; Zn 52: -0.87 -1.33 -0.28; Zn 70: 2.96 0.11 -1.83; O 160: 4.62 -0.46 -1.10; O 84: 0.79 2.54 -2.29; O 142: -1.07 -1.69 -2.29; O 158: -0.57 1.39 2.51; O 100: 2.24 -1.37 -3.14; O 123: -1.88 1.26 -2.03; O 164: 0.30 3.05 0.25; O 101: 2.92 -1.95 0.78; O 134: -2.73 -1.39 0.30; Zn 71: 0.37 -1.44 -3.59; O 72: 3.42 1.13 -3.45; O 78: -1.06 -1.73 2.45; O 94: -2.51 1.85 0.79; O 141: -0.18 -3.22 0.02; O 147: 2.40 2.31 2.40; O 163: 2.63 4.30 -0.23; Ga 33: -1.09 2.98 1.54; Ga 45: 0.88 4.14 -1.22; O 109: 5.46 0.70 1.28; Ga 32: 1.12 1.29 3.21; Ga 27: -2.80 -1.10 2.12; In 18: 1.88 -3.66 0.25; O 85: -0.54 0.32 -4.15; Zn 54: 2.16 2.74 -3.78; Ga 38: -2.22 -0.34 -3.02; Ga 30: 4.48 4.01 -0.71; Ga 31: -3.17 1.96 -0.89; Ga 37: -0.72 2.12 -3.39; Zn 64: 1.79 4.06 1.65; In 7: 4.41 2.02 2.55; In 20: 4.93 -1.90 0.41; O 96: 1.66 -0.47 3.55", "about_this_form": ["The perfect film here is a lower form of the cell, to which the search for this defect led, though the drawn atoms are the first form's."], "atoms": [{"line": "O 1s of atom 100", "is": "the most changed O within 4 Å", "neighbours_(and_how_many_O_each_metal_has)": "Zn at 1.93 Å (4 O), Zn at 2.04 Å (4 O), Zn at 2.10 Å (3 O), In at 2.14 Å (5 O)", "from_the_defect_Å": 2.95, "in_the_perfect_film": "Zn at 1.91 Å (4 O), Zn at 2.01 Å (4 O), Zn at 2.07 Å (4 O), In at 2.12 Å (5 O)", "moved_from_there_Å": 0.23, "initial-state_shift_in_r²SCAN_eV": 0.57, "of_which_the_change_from_the_perfect_film_eV": 0.31, "shift_with_the_hole_eV": {"r²SCAN": 0.56, "LAK": 0.55, "HSE06": 0.55}}, {"line": "Zn 2p of atom 52", "is": "the nearest metal to an H on metal", "neighbours": "O at 1.95, 2.04 and 2.05 Å; H at 1.61 Å; nearest metal Zn at 2.75 Å", "from_the_defect_Å": 1.61, "in_the_perfect_film": "O at 1.95, 1.99, 2.06 and 2.08 Å; nearest metal Zn at 2.74 Å", "moved_from_there_Å": 0.21, "initial-state_shift_in_r²SCAN_eV": 0.29, "of_which_the_change_from_the_perfect_film_eV": 0.35, "shift_with_the_hole_eV": {"r²SCAN": 0.09, "LAK": 0.07, "HSE06": 0.09}}, {"line": "Zn 2p of atom 70", "is": "the nearest metal to an H on metal", "neighbours": "O at 1.90, 1.97 and 2.10 Å; H at 1.62 Å; nearest metal Zn at 2.83 Å", "from_the_defect_Å": 1.62, "in_the_perfect_film": "O at 1.92, 1.95, 2.07 and 2.12 Å; nearest metal Zn at 2.91 Å", "moved_from_there_Å": 0.51, "initial-state_shift_in_r²SCAN_eV": 0.4, "of_which_the_change_from_the_perfect_film_eV": 0.51, "shift_with_the_hole_eV": {"r²SCAN": 0.1, "LAK": 0.05, "HSE06": 0.1}}], "other_atoms_within_4_Å": {"columns": "the atom (and its neighbours), its distance from the defect in Å, its initial-state shift in r²SCAN, and the change in that from the perfect film, in eV", "rows": ["Zn 68 (2 O and 2 H, was 3 O) 1.61 1.05 0.46", "O 160 (InGaZn) 2.71 -0.39 0.03", "O 84 (Ga2Zn2) 2.84 0.41 0.08", "O 142 (GaZn3) 2.86 0.06 0.16", "O 158 (InGa2) 2.93 -0.52 -0.04", "O 123 (Ga3) 3.04 0.25 -0.28", "O 164 (Ga2Zn2) 3.07 -0.15 -0.11", "O 101 (In2Zn) 3.08 -0.19 0.17", "O 134 (Ga2Zn) 3.08 -0.08 0.04", "Zn 71 (4 O) 3.09 0.02 0.13", "O 72 (InZn3) 3.09 -0.14 0.18", "O 78 (In2Ga) 3.18 -0.12 0.01", "O 94 (InGa2) 3.22 -0.36 -0.03", "O 141 (In2Zn2) 3.23 0.20 0.02", "O 147 (InGaZn) 3.28 0.20 -0.06", "O 163 (InGa2Zn) 3.43 0.19 -0.08", "Ga 33 (5 O) 3.53 -0.44 -0.02", "Ga 45 (5 O) 3.61 0.11 0.03", "O 109 (InGaZn) 3.62 0.41 -0.10", "Ga 32 (4 O) 3.63 -0.09 -0.02", "Ga 27 (5 O) 3.68 0.29 0.00", "In 18 (5 O) 3.70 -0.19 0.03", "O 85 (InGa2Zn) 3.71 0.17 0.04", "Zn 54 (4 O) 3.71 0.14 0.18", "Ga 38 (5 O) 3.77 0.14 -0.04", "Ga 30 (4 O) 3.78 0.36 -0.04", "Ga 31 (4 O) 3.83 0.13 -0.09", "Ga 37 (5 O) 3.88 0.10 -0.04", "Zn 64 (5 O) 3.89 -0.16 -0.10", "In 7 (5 O) 3.90 0.20 -0.07", "In 20 (5 O) 3.94 0.17 0.10", "O 96 (In2GaZn) 3.95 0.40 0.05"]}, "initial-state_shifts_in_r²SCAN_of_the_cell's_95_O": {"mean_change_from_the_perfect_film_of_the_18_within_4_Å_eV": 0.02, "greatest_eV": {"here": 1.16, "at_the_same_sites_in_the_perfect_film": 1.11}, "number_over_+0.8_eV": {"here": 1, "at_the_same_sites_in_the_perfect_film": 1}}, "mean_seconds_for_one_hole_on_16_vCPUs,_with_the_last_two_starting_from_r²SCAN's_orbitals": {"the start in PBEsol": 290, "r²SCAN": 556, "LAK": 597, "HSE06": 3358}, "run_times": ["r²SCAN ground state, with core levels and field gradients, in VASP, 2 runs (168 to 169 atoms): 785 to 1,015 s each on 16 vCPUs (AMD EPYC, Intel Xeon).", "single points with a core hole in r²SCAN, then LAK, then HSE06, in VASP, 3 runs (169 atoms): 3,909 to 5,957 s each on 16 vCPUs (AMD EPYC, Intel Xeon).", "LAK ground state, with core levels and field gradients, in VASP (169 atoms): 1,231 s on 16 vCPUs (AMD EPYC).", "HSE06 ground state, with core levels and field gradients, in VASP (169 atoms): 3,327 s on 16 vCPUs (AMD EPYC)."]}